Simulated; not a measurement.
{"formula": "Cs2NaErCl6", "space_group": "Fm-3m", "property": "quasiparticle band gap", "method": {"name": "G₀W₀ from r²SCAN, without phonons or spin–orbit coupling", "program": "our DFT code", "known_error": "In our tests on five crystals with 4f electrons in the core, to which it gave 4 to 7 eV, G₀W₀ from r²SCAN lay 0.4 to 2.2 eV above the measured gap, mostly an edge of absorption, which real 4f levels can lower."}, "notes": ["The 4f electrons of Er are held in the core, so this is the gap between the other bands, and any 4f level inside it is missed. There is no harder PAW file with that core, so every run has the usual one for Er.", "Excitons absorb light below this gap: in our calculations on halides by 0.1 eV in a network with a narrow gap, as in PbI₂, and by 0.5 to 2.3 eV where the gap is wide or the complexes are separate, as in NaCl, LiF and Cs₂TiBr₆.", "Our DFT code gives the quasiparticle levels, and our own scripts extrapolate them in plane waves and k-points and interpolate them onto a denser mesh of k-points.", "The remaining notes are on the crystal's structure and ground state.", "Er is calculated as trivalent, with its 4f electrons held in the core, so their moment and levels are left out. Its PAW file is pslibrary's, regenerated with an added f projector that was set by agreement with VASP."], "caution": "Some of these results are doubtful; see the notes after them.", "structure": {"cell": {"a": 10.59}, "sites": [["Cs", "8c", 0.25, 0.25, 0.25], ["Na", "4a", 0, 0, 0], ["Er", "4b", 0.5, 0.5, 0.5], ["Cl", "24e", 0.2555, 0, 0]], "relaxed_in": "r²SCAN+rVV10", "starting_structure": "a calculated one from the Materials Project"}, "values": {"band_gap_eV": 8.67, "gap_type": "direct, or nearly so", "valence_top_at": "Γ", "conduction_bottom_at": "Γ", "least_direct_gap_eV": 8.67, "numerical_error_eV": 0.07, "quasiparticle_weight_at_valence_top": 0.81, "quasiparticle_weight_at_conduction_bottom": 0.87, "gap_between_the_same_states_in_r²SCAN_eV": 6.41, "gap_between_the_same_states_with_bare_exchange_eV": 14.1}, "ground_state": {"method": "r²SCAN+rVV10", "program": "our DFT code", "energy_above_hull_meV_per_atom": 0, "band_gap_eV": 5.82, "magnetic_order_without_4f_moments": "none"}, "notes_on_the_results": {"notes": ["G₀W₀ starts from r²SCAN without rVV10, whose gap on this structure is 5.85 eV.", "Other k-points, in another valley or along a flat band, lie so near an edge in energy that whether the gap is direct is too close to tell. Taken at face value, the valence band is 0.02 eV lower at X than at Γ.", "G₀W₀ changes the order of the bands at the bottom's k-point: another state there starts 0.56 eV lower in r²SCAN, but G₀W₀ lifts it further.", "On 16 k-points, with the screening and the empty bands cut off at 100 eV, G₀W₀'s gap is an unconverged 8.28 eV. Extrapolating the mesh, from 8 and 16 points, changes that by 0.00 eV. Extrapolating the basis, by runs with harder PAW files and cutoffs of up to 260 eV on a coarser mesh, and by a remainder that is fitted to higher cutoffs in small cells, changes it by +0.38 eV. The numerical error is about ±0.07 eV, mostly from the basis."]}, "run_times": {"this_property": ["Our DFT code, G₀W₀@r²SCAN quasiparticle energies with their ground state, 5 runs (10 atoms): from 9 s (4 k-points, 714 bands, 100 eV screening cutoff) to 43 s (4 k-points, 1,469 bands, 165 eV screening cutoff) on 4 vCPUs (AMD EPYC), summing to 99 s.", "Our DFT code, G₀W₀@r²SCAN quasiparticle energies with their ground state (10 atoms, 4 k-points, 2,866 bands, 260 eV screening cutoff): 81 s on 16 vCPUs (Intel Xeon).", "Our DFT code, r²SCAN+rVV10 single point with band energies (10 atoms, 3×3×3 k-mesh, bands at 1 k-point): 4 s on 4 vCPUs (AMD EPYC).", "Together these used 28 vCPU-minutes."]}}